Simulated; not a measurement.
{"formula": "CaCoGa", "space_group": "P4/nmm", "property": "Bader charges", "method": {"name": "r²SCAN, with Bader's analysis of the density", "program": "our DFT code", "known_error": "In our tests on over 100 crystals, our DFT code's and VASP's mean charges of an element differed by 0.01 e in the median, and by about 0.3 e at most, in perchlorates, where our DFT code's match a calculation with all the electrons."}, "notes": ["A Bader charge is not an oxidation state: in a salt it's usually smaller, and in an alloy it also counts how the atoms share the space.", "Our own script averages the atoms' charges, and gives any maximum of the density on a bond between two like atoms of a non-metal or metalloid to those atoms.", "Electrons between the atoms, as in an electride, count as an atom's unless the density has a maximum there.", "The remaining notes are on the crystal's structure and ground state.", "r²SCAN puts the magnetic metals Cr, Fe and Co too low in energy beside many of their compounds, so one that has been made can seem unstable, most of all where that element is among its competing phases.", "r²SCAN can give a metal moments that are too large, or that the real one lacks, and can choose the wrong order."], "values": {"mean_charges_e": {"Ca": 1.33, "Co": -0.44, "Ga": -0.89}, "mean_basin_volumes_Å3": {"Ca": 15.4, "Co": 16.8, "Ga": 28.1}}, "structure": {"origin_choice": 2, "cell": {"a": 4.295, "c": 6.547}, "sites": [["Ca", "2c", 0.25, 0.25, 0.3182], ["Co", "2a", 0.75, 0.25, 0], ["Ga", "2c", 0.25, 0.25, 0.8243]], "relaxed_in": "r²SCAN", "starting_structure": "a calculated one from the Alexandria database"}, "ground_state": {"method": "r²SCAN", "program": "our DFT code", "energy_above_hull_meV_per_atom": 75, "magnetic_order": "antiferromagnetic"}, "run_times": {"this_property": ["Our DFT code, r²SCAN single point with Bader charges (12 atoms, 392 k-points, spin-polarised): 25 s on 16 vCPUs (AMD EPYC)."]}}